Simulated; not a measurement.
{"formula": "TlPuBr5", "space_group": "C2/c", "property": "electric field gradients and quadrupole couplings", "method": {"name": "r²SCAN+U (U = 1 eV on Pu)", "program": "dft", "known_error": "In our tests on 74 crystals, none a known magnet or with a U, 83 quadrupole couplings lay typically 10% from the measured ones, but small ones can be far off, and in four salts with nearly degenerate d orbitals Fe's Mössbauer splittings were mostly 1.6 to 3 times too large."}, "notes": ["The gradients are for atoms at rest. Vzz is the tensor's principal value of largest size. A coupling is the size of eQVzz/h, for the isotope's tabulated quadrupole moment Q (Stone, IAEA, INDC(NDS)-0833, 2021). A site's number counts its element's sites in the structure's order.", "Spin–orbit coupling is left out, which can move the gradients at and beside Tl and Pu. In our tests it moved some heavy elements' by next to nothing, and Bi's in Bi₂Se₃ by over half.", "We haven't compared a gradient at Tl with measurement, so the known error doesn't cover it.", "The gradients are those of the magnetic state, whose order, uneven filling of the orbitals or slight distortion can give a site a gradient or an asymmetry that the structure's symmetry forbids. Where it makes a site's atoms differ, the largest is given. An NQR line leaves out the hyperfine field of that order, which would split it.", "The remaining notes are on the crystal's structure and ground state.", "r²SCAN+U can choose the wrong magnetic order, or give one to a crystal that really has none."], "caution": "The crystal's structure or ground state is in some doubt; see the notes after the results.", "structure": {"cell": {"a": 12.408, "b": 8.431, "c": 11.226, "beta": 112.41}, "sites": [["Tl", "4e", 0, 0.4805, 0.25], ["Pu", "4a", 0, 0, 0], ["Br", "4e", 0, 0.0753, 0.25], ["Br", "8f", 0.094, 0.2967, 1.0131], ["Br", "8f", 0.2161, 0.1206, 0.6231]], "relaxed_in": "r²SCAN+U (U = 1 eV on Pu)", "starting_structure": "a calculated one from the Alexandria database"}, "values": {"sites": {"Tl": {"Vzz_1e21_V_per_m2": -3.96, "asymmetry": 0.13}, "Pu": {"Vzz_1e21_V_per_m2": null}, "Br1": {"Vzz_1e21_V_per_m2": 18.5, "asymmetry": 0.45, "Vzz_axis": "along c", "isotope": "79Br", "quadrupole_coupling_size_MHz": 138, "highest_NQR_line_MHz": 71.3}, "Br2": {"Vzz_1e21_V_per_m2": 13.6, "asymmetry": 0.52, "Vzz_axis": "at 17° to its shortest bond (to Pu)", "isotope": "79Br", "quadrupole_coupling_size_MHz": 101, "highest_NQR_line_MHz": 52.8}, "Br3": {"Vzz_1e21_V_per_m2": 15.0, "asymmetry": 0.26, "Vzz_axis": "towards a neighbouring Pu", "isotope": "79Br", "quadrupole_coupling_size_MHz": 112, "highest_NQR_line_MHz": 56.6}}}, "ground_state": {"method": "r²SCAN+U", "program": "dft", "energy_above_hull_meV_per_atom": 70, "magnetic_order": "antiferromagnetic"}, "notes_on_the_results": {"notes": ["In 10²¹ V/m², Vzz comes out as +33.8 (asymmetry 0.71) at Pu. That isn't given as a value, since the f shell may be partly filled, and this calculation can't be relied on for which of its orbitals are filled.", "By Löwdin's projections, Br1's p orbital along the axis of Vzz holds 1.65 electrons, and the two across it 1.81 each on average; Br2's p orbital along the axis of Vzz holds 1.66 electrons, and the two across it 1.80 each on average; Br3's p orbital along the axis of Vzz holds 1.65 electrons, and the two across it 1.80 each on average. These counts move charge from anions to cations, so they compare only between sites with like neighbours, and to about 0.03 electron. In our tests an imbalance of under 0.2 electron followed the gradient poorly.", "The remaining notes are on the crystal's structure and ground state.", "The ground state's moments on plutonium are the spins alone, without the orbital moments that spin–orbit coupling brings. The real moments on plutonium, and their order, may be quite different, or they may vanish.", "The electrons with a U may settle in several states, and this is the lowest that a search found in this cell."]}, "run_times": {"this_property": ["r²SCAN+U single point with electric field gradients (14 atoms, 75 k-points, spin-polarised): 57 s on 16 vCPUs (Intel Xeon).", "r²SCAN+U single point (14 atoms, 75 k-points, spin-polarised): 87 s on 16 vCPUs (Intel Xeon).", "Together these used 38 vCPU-minutes."]}}